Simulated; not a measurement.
{"formula": "CaCu2O2", "space_group": "I4_1/amd", "property": "phonon spectrum", "method": {"name": "harmonic phonons by finite displacements in r²SCAN", "program": "Our DFT code for the forces and phonopy 4.13 for the interpolation, with our own scripts for the force constants and sums", "known_error": "In our tests of r²SCAN, 11 of 136 crystals with a measured structure had an imaginary mode, and in 7 crystals whose lowest mode was at 20i to 73i cm⁻¹, VASP's lay within 9 cm⁻¹ of it."}, "notes": ["The force constants are from frozen waves at 10 distinct wavevectors, on a superlattice that is at least 14 Å across.", "The LO–TO splitting is from Born charges and ε∞ found by perturbation theory in our DFT code with r²SCAN.", "The optical frequencies at Γ are without the shift of the longitudinal modes.", "The zone's boundary is listed only where a wave doubles the cell.", "The dispersion's lines are in the reciprocal axes of the conventional cell, and run from Γ up to the wave that doubles the primitive cell. At ζ = 0 the longitudinal modes have their shift for that direction.", "A negative frequency is an imaginary one.", "Wavevectors q are in the reciprocal axes of the conventional cell.", "The remaining notes are on the crystal's structure and ground state.", "r²SCAN binds monovalent Cu in oxides too weakly against divalent Cu and the metal, by about 0.1 eV for each Cu atom in our test against measurement. So it makes Cu₂O unstable against CuO and Cu, though the real one is stable.", "r²SCAN puts Cu's and Ag's filled d levels too high, so such a compound's gap is typically 0.8 to 1.5 eV too narrow, and can close."], "caution": "Some of these results are doubtful; see the notes after them.", "values": {"has_imaginary_modes": true, "most_imaginary_frequency_cm-1": -76, "most_imaginary_at": "q = (0, 0, 1)", "highest_frequency_cm-1": 686, "optical_frequencies_at_gamma_cm-1": [57, 57, 82, 82, 99, 110, 110, 121, 121, 135, 138, 149, 186, 186, 216, 219, 219, 283, 287, 485, 485, 565, 572, 572, 572, 613, 630], "highest_longitudinal_frequency_at_gamma_cm-1": 686, "frequencies_at_zone_boundary_cm-1": {"q = (0, 0, 1)": [-76, -76, 53, 53, 88, 88, 89, 89, 100, 100, 131, 131, 136, 136, 146, 146, 206, 206, 253, 253, 270, 270, 480, 480, 568, 568, 574, 574, 651, 651], "q = (1/2, 0, 1/2)": [51, 66, 67, 73, 90, 93, 94, 108, 110, 112, 116, 131, 135, 150, 155, 184, 193, 194, 212, 256, 267, 298, 483, 521, 545, 569, 574, 606, 607, 637], "q = (1/2, 1/2, 0)": [67, 67, 78, 78, 90, 90, 121, 121, 126, 126, 135, 135, 141, 141, 176, 176, 188, 188, 224, 224, 285, 285, 506, 506, 546, 546, 601, 601, 612, 612]}, "dispersion_cm-1": {"(ζ, 0, 0)": {"ζ = 0": [0, 0, 0, 57, 60, 82, 82, 99, 110, 112, 121, 135, 138, 149, 186, 186, 196, 216, 219, 253, 283, 287, 485, 485, 565, 572, 572, 608, 613, 630], "ζ = 1/2": [45, 63, 69, 76, 84, 90, 101, 107, 108, 111, 111, 127, 146, 155, 157, 171, 184, 209, 212, 255, 282, 288, 483, 523, 537, 573, 575, 598, 612, 635], "ζ = 1": [-76, -76, 53, 53, 88, 88, 89, 89, 100, 100, 131, 131, 136, 136, 146, 146, 206, 206, 253, 253, 270, 270, 480, 480, 568, 568, 574, 574, 651, 651]}, "(ζ, ζ, 0)": {"ζ = 0": [0, 0, 0, 57, 60, 82, 82, 99, 110, 112, 121, 135, 138, 149, 186, 186, 196, 216, 219, 253, 283, 287, 485, 485, 565, 572, 572, 608, 613, 630], "ζ = 1/4": [48, 51, 70, 73, 78, 82, 96, 110, 118, 118, 128, 136, 140, 151, 179, 179, 191, 207, 212, 247, 280, 285, 488, 505, 538, 566, 593, 604, 610, 626], "ζ = 1/2": [67, 67, 78, 78, 90, 90, 121, 121, 126, 126, 135, 135, 141, 141, 176, 176, 188, 188, 224, 224, 285, 285, 506, 506, 546, 546, 601, 601, 612, 612]}, "(0, 0, ζ)": {"ζ = 0": [0, 0, 0, 57, 57, 82, 82, 99, 110, 110, 121, 121, 135, 138, 149, 186, 186, 216, 219, 219, 283, 321, 485, 485, 565, 572, 572, 572, 630, 686], "ζ = 1/2": [-32, -32, 44, 44, 63, 63, 85, 96, 116, 116, 130, 130, 135, 137, 158, 158, 179, 188, 241, 241, 283, 300, 483, 483, 563, 573, 573, 581, 624, 679], "ζ = 1": [-76, -76, 53, 53, 88, 88, 89, 89, 100, 100, 131, 131, 136, 136, 146, 146, 206, 206, 253, 253, 270, 270, 480, 480, 568, 568, 574, 574, 651, 651]}}, "density_of_states": {"bin_width_cm-1": 40, "percent_of_modes": [1, 14, 19, 14, 11, 5, 5, 4, 0, 0, 0, 0, 6, 4, 8, 7, 1, 0], "percent_imaginary": 0.5}, "mean_frequency_cm-1": null, "zero_point_energy_meV_per_atom": null, "vibrational_entropy_J_per_K_mol_atoms": null, "isochoric_heat_capacity_J_per_K_mol_atoms": null}, "structure": {"origin_choice": 2, "cell": {"a": 5.247, "c": 9.484}, "sites": [["Ca", "4a", 0, 0.75, 0.125], ["Cu", "8d", 0, 0, 0.5], ["O", "8e", 0, 0.25, 0.1141]], "relaxed_in": "r²SCAN", "starting_structure": "a calculated one from the Materials Project"}, "ground_state": {"method": "r²SCAN", "program": "our DFT code", "energy_above_hull_meV_per_atom": 71, "magnetic_order": "none"}, "notes_on_the_results": {"notes": ["There are imaginary modes at 2 of the 10 wavevectors that were calculated. The lowest calculated mode is 76i cm⁻¹ at the zone-boundary point q = (0, 0, 1). It has 86% of its kinetic energy on O and 12% on Ca, and moves the atoms mostly perpendicular to c. O moves furthest. So the crystal would distort at 0 K, unless zero-point motion prevents it. Heat can make such a structure stable, which harmonic phonons can't show.", "The sums over the modes don't count as values, since they need every mode to be real. With every imaginary mode, which is 0.5% of all, taken as a real one of the same size, the sums over the zone give a mean frequency of 256 cm⁻¹, a zero-point energy of 47.6 meV per atom, and at 298 K an entropy of 29.5 and a heat capacity of 21.1 J/(K·mol of atoms). The lowest gap in the spectrum runs from 321 to 480 cm⁻¹."]}, "run_times": {"this_property": ["Our DFT code, r²SCAN single point (10 atoms, 256 k-points): 23 s on 4 vCPUs (Intel Xeon).", "Our DFT code, r²SCAN single point, 52 runs: from 11 s (10 atoms, 256 k-points) to 1.9 min (40 atoms, 64 k-points) on 16 vCPUs, summing to 43 min.", "Our DFT code, r²SCAN DFPT permittivity and Born charges with their ground state (10 atoms, 5×5×5 k-mesh, further k-points of its own for the field's response): 19 s on 16 vCPUs (AMD EPYC).", "phonopy, phonon spectrum and thermal properties from given force constants (10 atoms): 2 s on 4 vCPUs (Intel Xeon).", "phonopy, phonon density of states from given force constants (10 atoms): 2 s on 4 vCPUs (Intel Xeon).", "phonopy, phonon dispersion from given force constants (10 atoms): 1 s on 4 vCPUs (Intel Xeon).", "Together these used 11 vCPU-hours."]}}